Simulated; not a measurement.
{"series": "Interstitial Pd at the Lomer edge dislocation in diamond-cubic elements", "what_changes": "the host", "about": "These values are gathered from the members' own records, and the series may have further members that aren't given here. A pair of members is compared in the methods that have both. The methods disagree on it if two put it in opposite orders, each by more than any stated margin, and it's otherwise too close to tell if one is within that margin. Signs are counted likewise. A percentage is null where the mean size is within the margin. Agreement between methods doesn't show that they're right.", "quantities": [{"quantity": "the binding energy at the best place found, with the Fermi level at mid-gap unless a note says otherwise, in eV (positive for attraction)", "methods_and_checks": ["Plane-wave PAW DFT, on periodic arrays of dislocations 1 to 4 nm apart. r²SCAN relaxed the structures, and the other methods are single points. This kind of calculation missed its small check against measurements. In Si, r²SCAN binds neutral O 44% and neutral B 90% more strongly than measured, and neutral Au 53% more weakly, though measurements average over sites. A weaker check of sites, mostly against images of nitride alloys, passed with 9 of 10: in eight cases in GaN, AlN and diamond (four from one experiment) r²SCAN puts the solute on the observed side of the core, as its size alone would, and in GaN it picks the dislocation that gathers more Al, but not the one that gathers more Mg. Binding energies in other hosts, and the charge levels, are unchecked."], "members": [{"member": "Si", "note": "Its record lists doubts.", "r²SCAN": 0.95, "HSE06": 0.92, "dielectric-dependent r²SCAN hybrid": 0.97}, {"member": "Ge", "note": "Its Fermi level is 12% of the way up the gap. In r²SCAN the clean cell would itself take up charge at that Fermi level, so the neutral line isn't the true reference there. Its record lists other doubts.", "r²SCAN": 1.06, "HSE06": 1.0, "dielectric-dependent r²SCAN hybrid": 1.07}], "agreement": {"margin": 0.03, "all methods": {"on_each_member's_sign": {"agree": 2, "disagree": 0}, "on_each_pair's_order": {"agree": 1, "disagree": 0}}, "HSE06 against r²SCAN": {"on_each_member's_sign": {"agree": 2, "disagree": 0}, "on_each_pair's_order": {"agree": 1, "disagree": 0}, "mean_difference": -0.045, "mean_absolute_difference_as_percent_of_the_mean_size": 4.5, "mean_absolute_difference_in_changes_between_members_as_percent_of_their_mean_size": 27.3}, "dielectric-dependent r²SCAN hybrid against r²SCAN": {"on_each_member's_sign": {"agree": 2, "disagree": 0}, "on_each_pair's_order": {"agree": 1, "disagree": 0}, "mean_difference": 0.015, "mean_absolute_difference_as_percent_of_the_mean_size": 1.5, "mean_absolute_difference_in_changes_between_members_as_percent_of_their_mean_size": 9.1}}}]}